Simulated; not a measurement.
{"formula": "Cs2Y2PuS6", "space_group": "C2/m", "property": "relaxed structure and formation energy", "method": {"name": "r²SCAN+rVV10", "program": "dft", "known_error": "On compounds of Pa to Cm in our tests, with or without rVV10, it missed over 50 measured formation enthalpies by 0.07 to 0.08 eV per atom and 147 volumes by 2.2% on average."}, "notes": ["A learned potential took the relaxation's first steps, and DFT finished it. No distortion of lower symmetry was looked for, except any that an order of spins or orbitals brings, so the crystal may be unstable against one.", "The values with spin–orbit coupling rest on a further run, with no atom moved and the spins started along c. All the others leave it out. With Pa to Cm we haven't tested the coupling's effect on the formation energy against measurement, and it can differ much between functionals and between programs.", "The hull is built from a list of measured and predicted phases of these elements, in the same method. Most of those were relaxed by a learned potential and then loosely by DFT, which in a few left the potential's cell as it was.", "In our tests the cohesive energies of 22 transition metals missed by 0.4 eV per atom on average, and a compound carries its elements' errors in proportion.", "In our tests the cohesive energies of Th to Cm missed by up to 1 eV per atom.", "The density takes Pu's mass number as 244.", "A label such as S1 counts that element's sites, in the structure's order.", "The formation energy is relative to bcc Cs, hcp Y (ferromagnetic in r²SCAN+rVV10, unlike the real metal; the moments lower that metal by about 40 meV per Y atom), distorted δ-Pu (not its usual form, antiferromagnetic in r²SCAN+rVV10, unlike the real metal) and orthorhombic S₈.", "Our list of phases has no other structure of this formula, so none was compared.", "A partly filled 5f shell has several states in r²SCAN, and a calculation can end in one that is up to 0.1 eV per atom above the lowest, with another gap and another ranking of the magnetic orders.", "The moments on plutonium are the spins alone, without the orbital moment, which opposes the spin and is usually as large or larger. The real moments on plutonium, and their order, may be quite different, or they may vanish.", "Plutonium has no stable isotope, so this crystal is radioactive.", "r²SCAN+rVV10 can choose the wrong magnetic order, or give one to a crystal that really has none."], "caution": "Some of these results are doubtful; see the notes after them.", "values": {"formation_energy_eV_per_atom": -2.079, "energy_above_hull_meV_per_atom": 8, "cohesive_energy_eV_per_atom": 5.03, "band_gap_eV": 0.9, "gap_is_direct": false, "least_direct_gap_eV": 0.93, "density_g_per_cm3": 4.29, "volume_Å3_per_atom": 30.96, "magnetic_order": "antiferromagnetic", "kind_of_order_is_decided_in_this_method": true, "net_moment_μB_per_formula_unit": 0.0, "formation_energy_with_spin_orbit_eV_per_atom": -2.089, "band_gap_with_spin_orbit_eV": 0.83, "dimensions_of_bonding": 3, "is_polar": false, "nearest_neighbours_Å": {"Pu–S": 2.7, "Y–S": 2.74, "Cs–S": 3.49}, "neighbours": {"Cs": "6 S (2 at 3.49 and 4 at 3.50 Å)", "Y": "6 S (2 at 2.74 and 4 at 2.75 Å) [YS₆ octahedron, angles 84 to 95°]", "Pu": "6 S (2 at 2.70 and 4 at 2.71 Å) [PuS₆ octahedron, angles 86 to 94°]", "S1": "1 Pu at 2.70 Å, 2 Y at 2.75 Å and 2 Cs at 3.49 Å", "S2": "1 Pu at 2.71 Å, 2 Y at 2.74 and 2.75 Å and 2 Cs at 3.50 Å"}, "shortest_distances_of_other_pairs_Å": {"Cs–Cs": 3.98}, "lowest_mixture_of_other_formulas": [{"formula": "CsYS2", "space_group": "P6_3/mmc", "share_of_atoms": 0.643, "formation_energy_eV_per_atom": -2.181, "structure_is_by_analogy": true}, {"formula": "Pu3S5", "space_group": "Pnma", "share_of_atoms": 0.168, "formation_energy_eV_per_atom": -2.043, "structure_is_by_analogy": true}, {"formula": "CsPu2S6", "space_group": "Immm", "share_of_atoms": 0.126, "formation_energy_eV_per_atom": -1.545, "structure_is_by_analogy": true}, {"formula": "CsY3S5", "space_group": "Pnma", "share_of_atoms": 0.063, "formation_energy_eV_per_atom": -2.333, "structure_is_by_analogy": true}], "energy_above_that_mixture_meV_per_atom": 8}, "structure": {"cell": {"a": 6.93, "b": 12.049, "c": 8.497, "beta": 106.26}, "sites": [["Cs", "4g", 0, 0.1685, 0], ["Y", "4h", 0, 0.3335, 0.5], ["Pu", "2c", 0, 0, 0.5], ["S", "4i", 0.2663, 0, 0.3216], ["S", "8j", 0.2238, 0.1647, 0.6783]], "relaxed_in": "r²SCAN+rVV10", "before_relaxation": {"source": "a calculated one from the Alexandria database", "space_group": "C2/m", "cell": {"a": 6.998, "b": 12.102, "c": 8.594, "beta": 106.19}, "sites": [["Cs", "4g", 0, 0.1689, 0], ["Y", "4h", 0, 0.3335, 0.5], ["Pu", "2c", 0, 0, 0.5], ["S", "4i", 0.2649, 0, 0.3237], ["S", "8j", 0.2231, 0.1638, 0.6766]]}}, "notes_on_the_results": {"notes": ["Through its 6 S, Y shares edges with 3 Y and 3 Pu. Through its 6 S, Pu shares edges with 6 Y. That count leaves out Cs.", "The relaxed crystal is itself among the listed phases, one from Alexandria.", "In its magnetic order, a distortion strains the crystal by up to 0.4% and shifts atoms by up to 0.01 Å, which is averaged out in the structure that is given.", "Its gap is called direct or indirect in the zone of the magnetic cell, which is twice as large as the crystal's primitive cell and folds its bands. r²SCAN puts the filled 5f levels of plutonium too high and the empty ones too low, so the real gap may be much wider than r²SCAN's."]}, "run_times": {"relaxation_and_ground_state": ["The learned potential PET-OMat, first guess at the structure, which DFT may not use (11 atoms): 8 s on 4 vCPUs (Intel Xeon).", "r²SCAN+rVV10 single point, 5 runs (11 atoms, spin-polarised): from 94 s (40 k-points, light settings) to 2.7 min (30 k-points) on 4 vCPUs (Intel Xeon), summing to 9.3 min.", "r²SCAN+rVV10 single point, 8 runs (spin-polarised): from 22 s (22 atoms, 18 k-points, light settings) to 2.7 min (22 atoms, 72 k-points) on 16 vCPUs, summing to 8.5 min.", "r²SCAN+rVV10 relaxation, 2 runs (spin-polarised): 3.3 min (11 atoms, 63 k-points, 6 steps) and 5.2 min (22 atoms, 36 k-points, 5 steps) on 16 vCPUs (Intel Xeon).", "r²SCAN+rVV10 single point with band energies, 3 runs (22 atoms, spin-polarised): from 2.0 min (24 k-points, bands at 14 k-points) to 5.4 min (72 k-points, bands at 30 k-points) on 16 vCPUs (Intel Xeon), summing to 11 min.", "r²SCAN+rVV10+SOC single point with band energies (22 atoms, 24 k-points, bands at 14 k-points): 30 min on 16 vCPUs (Intel Xeon).", "Together these used 16 vCPU-hours."]}}